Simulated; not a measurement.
{"formula": "K2SO4", "space_group": "Pnma", "property": "relaxed structure and ground state", "method": {"name": "rev-vdW-DF2", "program": "VASP 6.6.1", "in_general": "The crystal is relaxed with density functional theory in VASP, a plane-wave PAW code, using rev-vdW-DF2, a nonlocal van der Waals functional, with spin. DFT starts from a learned potential's guess (PET-MAD or PET-OMat) where that lies near the starting structure, and from the starting structure too where the guess goes far. A few collinear magnetic orders are tried wherever a moment survives, and the relaxation keeps the starting symmetry unless such an order lowers it. All this is at 0 K, for perfectly ordered crystals, without zero-point energy, spin–orbit coupling or a Hubbard U. VASP gives the energies, forces and stresses, and our own optimiser moves the atoms and the cell, with the stress corrected for the finite cutoff."}, "structure": {"cell": {"a": 7.454, "b": 5.743, "c": 10.046}, "sites": [["K", "4c", 0.0115, 0.25, 0.2012], ["K", "4c", 0.3299, 0.25, 0.9106], ["S", "4c", 0.2674, 0.25, 0.5798], ["O", "4c", 0.2003, 0.25, 0.4388], ["O", "4c", 0.4672, 0.25, 0.5831], ["O", "8d", 0.1972, 0.0371, 0.6487]], "relaxed_in": "rev-vdW-DF2", "starting_structure": "a measured one from the Crystallography Open Database", "before_relaxation": {"space_group": "Pnma", "cell": {"a": 7.478, "b": 5.77, "c": 10.071}, "sites": [["K", "4c", 0.0109, 0.25, 0.2045], ["K", "4c", 0.326, 0.25, 0.9106], ["S", "4c", 0.267, 0.25, 0.5801], ["O", "4c", 0.2024, 0.25, 0.4415], ["O", "4c", 0.4632, 0.25, 0.5838], ["O", "8d", 0.1983, 0.0412, 0.6478]]}}, "values": {"volume_Å3_per_atom": 15.36, "density_g_per_cm3": 2.69, "formation_energy_eV_per_atom": -1.982, "band_gap_eV": 5.45, "least_direct_gap_eV": 5.45, "magnetic_order": "none"}, "measured": ["Measured at 296 K: a = 7.478 Å, b = 5.770 Å and c = 10.071 Å (Ojima et al., Acta Crystallographica B, 1995; COD 2101318). The relaxed volume is 1.0% smaller. In the measured cell, the relaxed fractional coordinates put every atom within 0.04 Å of its measured place."], "notes_on_the_results": {"notes": ["Relaxed K₂SO₄: space group Pnma, 28 atoms in the primitive cell, 15.36 Å³ per atom, 2.69 g/cm³", "Neighbours: K1 has 9 O at 2.71 to 3.11 Å. K2 has 10 O at 2.70 to 3.15 Å [1 more O at 3.45 Å]. S has 4 O (1 at 1.49 and 3 at 1.50 Å). O1 has 1 S at 1.50 Å and 5 K at 2.71 to 3.15 Å. O2 has 1 S at 1.49 Å and 4 K (1 at 2.70, 1 at 2.87 and 2 at 3.11 Å). O3 has 1 S at 1.50 Å and 5 K at 2.72 to 3.07 Å. The shortest K–S distance is 3.26 Å and K–K 3.75 Å.", "Formation energy: −1.982 eV per atom, from bcc K (space group Im-3m), orthorhombic S₈ (space group Fddd) and O₂ molecules.", "Magnetism: no moments survive from a start with parallel spins.", "Band gap (rev-vdW-DF2): 5.45 eV, direct, at Γ."]}, "run_times": {"this_calculation": ["VASP, rev-vdW-DF2 single point, 2 runs (28 atoms): 79 s (12 k-points, spin-polarised, light settings) and 1.7 min (48 k-points) on 32 vCPUs (Intel Xeon).", "The learned potential PET-OMat, finite-difference Hessian to precondition DFT's relaxation (28 atoms): 10 s on 4 vCPUs (Intel Xeon).", "VASP, rev-vdW-DF2 relaxation (28 atoms, 12 k-points, 3 steps): 2.3 min on 32 vCPUs (AMD EPYC).", "VASP, rev-vdW-DF2 single point with band energies (28 atoms, 24 k-points, bands at 71 k-points): 5.2 min on 32 vCPUs (Intel Xeon).", "Together these used 5.6 vCPU-hours."]}}